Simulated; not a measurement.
{"material": "amorphous SiO₂/largely crystalline HfO₂ with an oxide layer of 75% Y and 25% Nb", "family": "dipole layers between amorphous silica and largely crystalline hafnia", "design": {"dopant": "Nb", "codopant": "Y", "share": 75}, "added_cations_1e14_per_cm2": {"Nb": 1.81, "Y": 5.44}, "method": "Learned potentials made this structure. NEP89 quenched the two films, and PET-MAD relaxed them, and then, with every mass set to 25 u, melted the middle of the stack at 5000 K, held it at 3200 K for 4.5 ps, cooled it to 1400 K in 9 ps and then to 100 K, and relaxed it. r²SCAN at 500 eV (PAW, Γ point, dipole correction) then relaxed it for up to 12 steps, towards 0.12 eV/Å. Atoms tagged 0 stayed where the potentials put them, and those tagged 2 moved as one body. The undoped stacks' and crystalline oxides' values were calculated beforehand in the DFT code, with the same PAW files. A threshold shift is the vacuum step of a blank, which is the same stack with a layer of HfO₂, less this stack's.", "check_against_measurements": "This method missed its check: for six elements, differences between mean shifts were 0.32 V off, where 0.25 was allowed and predicting no change gives 0.44. That supports a large change's direction, and not its size. The other quantities are unchecked. No measured shift was compared for Nb. Measured with Y alone, in other stacks: −0.14 V for 0.1 nm of its oxide, and −0.22 V for 0.7 nm (Zheng et al., IEEE Transactions on Electron Devices, 2022).", "limits": "There is no silicon channel, gate metal or fixed charge, and the layer was put at the interface by hand. The potentials have no explicit long-range electrostatics. PET-MAD's energies favour large dipoles more than r²SCAN's do, so it probably exaggerates differences between layers. The slab's free faces can set its gap. The melt's height is fixed by an assumed volume for each oxide, which the added thickness mostly repeats.", "note": "This is one small glass. Its step scatters from glass to glass by 0.6 to 1.2 V, depending on the layer, so only the mean of many is a prediction. A state's shares are as the DFT code divides it among the atoms, and another division would give other shares.", "zero_of_the_shifts": "The blank only adds HfO₂ to HfO₂, which should shift nothing, yet its vacuum step lies 0.26 ± 0.05 V from that of the stack with no layer, for an unknown cause. So the zero of these shifts is unsure by about that much, and those from the blank were mostly more negative than the measured ones.", "threshold_shift_of_all_cells_V": {"mean": -0.374, "standard_error": 0.071, "cells": 128, "mean_from_the_stack_with_no_layer": -0.109}, "r2SCAN": {"vacuum_step_hafnia_less_silica_eV": -1.435, "slab_gap_eV": 3.65, "highest_filled_state_shares": {"O": 0.95, "Si": 0.0, "Hf": 0.03, "Nb": 0.0, "Y": 0.01}, "lowest_empty_state_shares": {"O": 0.35, "Si": 0.0, "Hf": 0.08, "Nb": 0.56, "Y": 0.02}, "threshold_shift_V": 0.146, "largest_force_left_eV_per_angstrom": 0.156, "dopants": {"Nb": {"effective_coordination_number": 4.87, "oxygen_bond_angstrom": 1.953, "share_of_its_oxygens_on_Si": 0.0, "share_of_its_oxygens_on_Hf": 0.9}, "Y": {"effective_coordination_number": 5.08, "oxygen_bond_angstrom": 2.285, "share_of_its_oxygens_on_Si": 0.46, "share_of_its_oxygens_on_Hf": 0.54}}, "Si_O_Si_bridges": 44, "oxygens_on_one_Si": 9, "O_O_bonds": 0}, "structure_from_the_learned_potentials": {"cell_angstrom": [10.5, 10.5, 29.0], "elements": "O O O Si O Si Si Si Si O O O Si O O Si O O Si O Si O O Si O Si O Si O Si O O O O O Si O O Si O Si O O O O O O Si O O O O O O O Si O Si Si Si Si O Si O O O O O Si O O O O Hf O Hf Hf O O O O O O O O O Hf Hf O O O Hf O Hf O O O O Hf O Hf O O O Hf O Hf Hf O O O O Hf Hf Hf O Hf Hf O Hf O O O Hf Hf Hf O O O Hf O Hf O O O O O O O O Hf O O O O O O O O Nb O Y O Y O Y O Y Nb O Y O O Y O O", "tags": "1010011110010111110000110000100011111101010100100001000111101011010101002212212212222111212111222221221121112122122111121111221212211121211112221111111111111111111111", "positions_angstrom": [[2.59, 4.565, 10.344], [8.64, 5.703, 7.468], [1.919, 9.7, 9.074], [5.654, 4.928, 6.658], [6.681, 10.021, 8.767], [5.957, 0.958, 9.028], [2.618, 4.001, 11.889], [3.78, 7.33, 11.702], [1.45, 4.68, 9.187], [6.353, 4.644, 8.104], [8.553, 8.902, 7.35], [1.972, 2.518, 12.086], [1.719, 0.686, 8.449], [8.381, 0.836, 11.976], [9.717, 6.338, 11.002], [9.446, 10.325, 11.288], [4.549, 0.858, 9.789], [0.407, 0.358, 11.687], [2.967, 1.622, 5.88], [2.766, 3.223, 5.569], [8.082, 9.222, 8.847], [2.188, 3.916, 7.938], [7.943, 7.881, 9.768], [1.763, 1.148, 11.289], [8.873, 7.211, 5.321], [7.969, 4.474, 8.315], [9.904, 9.843, 5.309], [2.728, 4.519, 6.522], [9.054, 4.051, 12.222], [0.227, 0.651, 5.85], [0.451, 7.987, 6.69], [4.494, 1.259, 5.386], [6.449, 2.622, 12.528], [9.153, 10.164, 9.683], [8.089, 4.59, 9.925], [2.89, 8.414, 9.269], [1.583, 1.621, 9.739], [7.464, 6.909, 12.195], [8.563, 2.838, 5.927], [3.026, 0.184, 11.676], [8.208, 5.837, 5.897], [6.906, 1.859, 10.028], [2.876, 1.287, 7.474], [5.844, 0.149, 11.768], [8.455, 3.114, 7.541], [5.592, 3.574, 5.793], [3.287, 7.068, 13.25], [9.53, 8.482, 6.136], [0.432, 0.506, 7.465], [6.58, 5.996, 5.85], [1.726, 0.815, 5.188], [2.533, 7.538, 10.619], [4.114, 5.325, 6.784], [0.811, 6.047, 8.476], [7.326, 1.817, 5.512], [8.625, 7.511, 11.203], [4.425, 8.809, 12.093], [4.46, 10.12, 10.946], [7.383, 6.657, 13.837], [1.43, 6.865, 7.224], [6.893, 1.377, 11.61], [1.761, 5.754, 6.073], [9.487, 4.733, 10.865], [0.116, 4.069, 9.915], [8.563, 4.352, 5.241], [4.861, 6.307, 11.162], [5.712, 1.647, 7.625], [4.346, 8.973, 9.676], [5.797, 2.002, 6.054], [6.658, 7.788, 14.684], [2.737, 7.598, 7.855], [9.898, 2.016, 5.546], [8.16, 3.061, 21.999], [9.633, 10.06, 23.384], [7.206, 2.5, 15.193], [9.635, 3.06, 23.384], [1.796, 8.31, 22.28], [6.244, 8.25, 19.993], [0.429, 4.808, 23.751], [2.909, 6.56, 21.996], [0.571, 2.959, 18.288], [5.63, 6.562, 21.802], [8.488, 1.311, 23.812], [3.237, 4.81, 23.81], [8.158, 6.563, 22.0], [9.953, 8.995, 15.78], [2.868, 3.06, 19.009], [2.452, 5.569, 14.438], [0.428, 8.311, 23.754], [6.766, 1.231, 20.18], [5.629, 10.06, 21.803], [5.63, 10.117, 19.668], [6.558, 3.658, 17.695], [7.94, 5.203, 18.112], [0.383, 3.059, 21.796], [5.677, 1.31, 23.759], [2.911, 3.06, 21.995], [8.489, 8.312, 23.812], [4.383, 3.059, 23.386], [10.352, 1.715, 15.877], [7.046, 1.312, 22.288], [3.236, 1.311, 23.809], [6.688, 5.148, 13.821], [1.661, 4.626, 20.181], [7.048, 4.811, 22.286], [8.904, 6.344, 14.39], [5.187, 6.298, 19.686], [1.617, 10.153, 19.262], [0.38, 10.059, 21.797], [4.396, 4.36, 19.683], [0.381, 6.561, 21.797], [8.49, 4.813, 23.811], [6.079, 3.08, 19.526], [7.044, 8.312, 22.289], [1.798, 4.809, 22.28], [1.882, 1.456, 20.141], [1.101, 6.466, 19.528], [1.441, 3.265, 16.336], [6.872, 5.006, 20.099], [4.38, 10.06, 23.387], [1.45, 8.343, 20.158], [2.532, 4.322, 17.586], [2.496, 1.638, 17.207], [10.181, 6.923, 15.922], [1.797, 1.311, 22.28], [9.634, 6.561, 23.383], [8.563, 6.959, 17.149], [5.678, 4.81, 23.756], [9.76, 5.454, 19.332], [4.381, 6.559, 23.386], [5.632, 3.06, 21.802], [4.035, 0.289, 17.093], [6.155, 6.394, 17.966], [1.797, 10.346, 14.81], [3.236, 8.31, 23.808], [1.728, 7.433, 15.326], [0.428, 1.311, 23.751], [0.679, 5.038, 15.417], [0.951, 6.962, 17.632], [8.405, 3.063, 19.17], [10.181, 3.537, 19.84], [2.908, 10.061, 21.996], [8.157, 10.061, 21.999], [5.676, 8.31, 23.761], [4.146, 3.96, 12.485], [3.311, 6.862, 18.819], [2.153, 9.53, 17.29], [4.288, 8.719, 16.318], [3.738, 9.959, 19.133], [0.576, 10.421, 16.206], [8.893, 4.245, 16.604], [6.631, 8.166, 16.78], [0.034, 0.057, 18.144], [5.101, 2.725, 14.38], [2.969, 3.625, 15.001], [8.254, 2.203, 17.041], [4.51, 0.721, 15.174], [6.124, 4.736, 11.63], [2.93, 7.402, 16.946], [6.106, 10.201, 17.672], [3.549, 9.305, 14.105], [4.593, 1.891, 18.681], [1.658, 4.97, 12.738], [8.583, 3.961, 14.328], [9.272, 8.818, 11.895], [3.805, 6.141, 16.016]]}, "structure_after_r2SCAN": {"cell_angstrom": [10.5, 10.5, 29.0], "elements": "O O O Si O Si Si Si Si O O O Si O O Si O O Si O Si O O Si O Si O Si O Si O O O O O Si O O Si O Si O O O O O O Si O O O O O O O Si O Si Si Si Si O Si O O O O O Si O O O O Hf O Hf Hf O O O O O O O O O Hf Hf O O O Hf O Hf O O O O Hf O Hf O O O Hf O Hf Hf O O O O Hf Hf Hf O Hf Hf O Hf O O O Hf Hf Hf O O O Hf O Hf O O O O O O O O Hf O O O O O O O O Nb O Y O Y O Y O Y Nb O Y O O Y O O", "tags": "1010011110010111110000110000100011111101010100100001000111101011010101002212212212222111212111222221221121112122122111121111221212211121211112221111111111111111111111", "positions_angstrom": [[2.588, 4.461, 10.294], [8.64, 5.703, 7.468], [1.922, 9.708, 9.071], [5.654, 4.928, 6.658], [6.681, 10.021, 8.767], [5.936, 0.946, 9.027], [2.572, 3.92, 11.842], [3.563, 7.344, 11.805], [1.432, 4.666, 9.172], [6.353, 4.644, 8.104], [8.553, 8.902, 7.35], [1.776, 2.514, 12.092], [1.719, 0.686, 8.449], [8.334, 0.786, 11.975], [9.626, 6.31, 11.043], [9.391, 10.263, 11.302], [4.518, 0.825, 9.777], [0.37, 0.269, 11.681], [2.967, 1.622, 5.88], [2.766, 3.223, 5.569], [8.082, 9.222, 8.847], [2.188, 3.916, 7.938], [7.92, 7.859, 9.718], [1.675, 1.137, 11.288], [8.873, 7.211, 5.321], [7.969, 4.474, 8.315], [9.904, 9.843, 5.309], [2.728, 4.519, 6.522], [9.112, 3.964, 12.204], [0.227, 0.651, 5.85], [0.451, 7.987, 6.69], [4.494, 1.259, 5.386], [6.472, 2.622, 12.553], [9.149, 10.142, 9.691], [8.062, 4.56, 9.924], [2.871, 8.41, 9.263], [1.539, 1.611, 9.74], [7.244, 6.884, 12.044], [8.563, 2.838, 5.927], [2.982, 0.216, 11.69], [8.208, 5.837, 5.897], [6.843, 1.862, 10.055], [2.876, 1.287, 7.474], [5.786, 0.145, 11.786], [8.455, 3.114, 7.541], [5.592, 3.574, 5.793], [2.9, 7.307, 13.309], [9.53, 8.482, 6.136], [0.432, 0.506, 7.465], [6.58, 5.996, 5.85], [1.726, 0.815, 5.188], [2.443, 7.562, 10.602], [4.114, 5.325, 6.784], [0.811, 6.047, 8.476], [7.326, 1.817, 5.512], [8.511, 7.468, 11.183], [4.338, 8.79, 12.07], [4.428, 10.093, 10.936], [7.019, 6.636, 13.674], [1.43, 6.865, 7.224], [6.856, 1.363, 11.635], [1.761, 5.754, 6.073], [9.456, 4.702, 10.86], [0.083, 4.079, 9.88], [8.563, 4.352, 5.241], [4.582, 6.196, 11.426], [5.712, 1.647, 7.625], [4.332, 8.95, 9.663], [5.797, 2.002, 6.054], [6.201, 7.727, 14.496], [2.737, 7.598, 7.855], [9.898, 2.016, 5.546], [7.54, 3.299, 21.884], [9.014, 10.298, 23.268], [7.081, 2.639, 15.224], [9.015, 3.298, 23.268], [1.176, 8.548, 22.165], [5.68, 8.478, 19.941], [-0.19, 5.046, 23.636], [2.289, 6.798, 21.881], [-0.182, 3.186, 17.904], [5.01, 6.8, 21.687], [7.868, 1.549, 23.697], [2.617, 5.048, 23.695], [7.538, 6.801, 21.884], [9.558, 9.024, 15.628], [2.477, 3.245, 18.961], [2.066, 5.672, 14.399], [-0.191, 8.549, 23.639], [6.223, 1.434, 20.068], [5.009, 10.298, 21.687], [5.074, 10.341, 19.553], [6.197, 3.91, 17.567], [7.439, 5.516, 18.044], [-0.237, 3.297, 21.68], [5.058, 1.548, 23.644], [2.292, 3.298, 21.88], [7.869, 8.55, 23.697], [3.763, 3.297, 23.271], [10.0, 1.834, 15.587], [6.427, 1.549, 22.172], [2.616, 1.549, 23.694], [6.432, 5.089, 13.658], [1.13, 4.834, 20.039], [6.428, 5.049, 22.17], [8.544, 6.41, 14.239], [4.646, 6.534, 19.57], [1.056, 10.414, 19.082], [-0.24, 10.297, 21.681], [3.925, 4.573, 19.554], [-0.239, 6.799, 21.682], [7.87, 5.051, 23.696], [5.651, 3.296, 19.358], [6.425, 8.55, 22.174], [1.179, 5.046, 22.165], [1.198, 1.776, 19.975], [0.547, 6.702, 19.475], [1.138, 3.243, 16.139], [6.34, 5.25, 19.99], [3.76, 10.298, 23.271], [0.857, 8.618, 20.02], [2.065, 4.349, 17.476], [1.956, 1.648, 17.212], [9.644, 6.806, 15.897], [1.177, 1.548, 22.164], [9.014, 6.799, 23.268], [8.02, 7.26, 17.068], [5.058, 5.047, 23.641], [9.231, 5.647, 19.266], [3.761, 6.797, 23.271], [5.013, 3.297, 21.686], [3.537, 0.366, 16.929], [5.626, 6.652, 17.872], [1.513, 10.415, 14.78], [2.616, 8.548, 23.693], [1.139, 7.357, 15.292], [-0.191, 1.549, 23.636], [0.244, 4.921, 15.17], [0.419, 6.992, 17.569], [7.928, 3.238, 19.157], [9.751, 3.712, 19.65], [2.288, 10.298, 21.881], [7.538, 10.299, 21.884], [5.057, 8.548, 23.646], [4.09, 3.678, 12.368], [2.766, 7.069, 18.733], [1.573, 9.556, 17.22], [3.73, 8.884, 16.133], [3.163, 10.237, 19.034], [0.113, 10.466, 16.016], [8.523, 4.76, 16.508], [6.103, 8.315, 16.561], [-0.527, 0.28, 17.91], [5.041, 2.883, 14.393], [2.716, 3.764, 14.928], [8.211, 2.488, 17.049], [4.207, 0.925, 15.105], [5.924, 4.621, 11.487], [2.354, 7.55, 16.841], [5.506, 10.277, 17.57], [3.314, 9.567, 13.924], [4.149, 2.113, 18.546], [1.706, 5.033, 12.594], [8.482, 4.003, 14.243], [9.159, 8.765, 11.9], [3.339, 6.304, 15.987]]}, "run_times": ["melt and quench of 2 cells with the learned potential PET-MAD, 64 runs (166 atoms): 2,129 to 5,341 s each on 4 vCPUs (AMD EPYC, Intel Xeon).", "r²SCAN relaxation, 128 runs (166 atoms): 112 to 781 s each on 16 vCPUs (AMD EPYC, Intel Xeon).", "HSE06 single point, 4 runs (166 atoms): 390 to 720 s each on 16 vCPUs (AMD EPYC, Intel Xeon)."]}